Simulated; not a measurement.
{"formula": "Ta3GeC", "space_group": "Cmcm", "property": "optical response and colour of a metal", "method": {"name": "r²SCAN", "program": "dft", "known_error": "In our tests on 21 metals, its reflectance near 633 nm missed the measured one by 4 percentage points in the median, but by 19 to 28 in copper, TiN and AuAl₂, and in an earlier test by 38 in VN."}, "notes": ["The spectrum is that of independent particles, without local fields or spin–orbit coupling. The free electrons' damping isn't calculated, but taken as 0.1 eV. The transitions between bands are smeared by 0.1 eV, and their lifetimes, which would smooth peaks and dips, are left out.", "A reflectance is a flat surface's at normal incidence, and the colour is that of its mirror reflection in daylight. They and ε are means over polarisations. The film is free-standing and has that mean ε, and the sunlight is AM1.5G. The sphere is far smaller than the wavelength, and a value for a range is a mean over photon energy.", "The lowest plasmon is taken as the first energy at which ε₁ rises through zero with an ε₂ under 2, or under 5 if that zero is sharp. The strongest peak of energy loss can lie far higher. Over 8 eV ε₁ often grazes zero, so the plasmon can be many eV wide, and another zero could have counted. Its energy hasn't been tested against measurement."], "values": {"unscreened_plasma_energy_of_free_electrons_eV": 3.69, "least_unscreened_plasma_energy_over_polarisations_eV": 2.91, "polarisation_of_plasmon_and_onset": "along c", "lowest_plasmon_eV": 21.4, "interband_onset_eV": null, "reflectance_percent": {"450 nm": 49, "550 nm": 51, "633 nm": 57, "650 nm": 59}, "permittivity_at_633_nm": {"ε1": -1.9, "ε2": 22}, "interband_ε2": {"0.5 eV": 44, "0.75 eV": 37, "1 eV": 43, "1.25 eV": 39, "1.5 eV": 32, "2 eV": 21, "3 eV": 16, "5 eV": 12}, "plasmonic_quality_−ε1/ε2_at_633_nm": 0.08, "colour_CIELAB": {"L*": 77, "a*": 3, "b*": 3, "C*": 4}, "sunlight_absorbed_by_an_opaque_piece_percent": 43, "daylight_through_a_10_nm_film_percent": 23, "width_of_hyperbolic_range_eV": 0.0, "absorption_of_a_small_sphere_in_water_um2_per_um3": {"400 to 700 nm": 13, "700 to 1350 nm": 3.9}, "mean_interband_ε2_from_800_to_2500_nm": 39}, "structure": {"cell": {"a": 3.32, "b": 10.577, "c": 8.274}, "sites": [["Ta", "4c", 0, 0.0516, 0.25], ["Ta", "8f", 0, 0.3659, 0.0533], ["Ge", "4c", 0, 0.7428, 0.25], ["C", "4a", 0, 0, 0]], "relaxed_in": "r²SCAN", "starting_structure": "a calculated one from the Open Quantum Materials Database"}, "ground_state": {"method": "r²SCAN", "program": "dft", "energy_above_hull_meV_per_atom": 0, "magnetic_order": "none"}, "notes_on_the_results": {"notes": ["The free electrons' plasma energy is 3.69 eV (2.9 along a, 3.2 along b and 4.7 along c). The plasmon is given for light polarised along c, where the crystal conducts best. That polarisation's ε₁ first rises through zero at 0.87 eV, but with an ε₂ of 30 that is too damped to count as a plasmon. The lowest zero that is sharp, or has little loss, is the plasmon at 21.40 eV.", "For light polarised along c, the ε₂ of the transitions between bands is already over 1 at 0.3 eV, the lowest energy that is looked at, so no onset is given. A clear window, in which it stays under 1 just above the plasmon, is looked for only where the plasmon lies under 5 eV.", "At 633 nm, by axis, ε is 3.1 + 24i along a, −6.2 + 21i along b and −2.4 + 21i along c. Depending on the polarisation, it reflects 55% along a, 61% along b and 57% along c, a contrast of 6 points.", "The absorption of a small sphere of it in water has no strong, clear peak between 0.5 and 5 eV, but rises to 42 μm² per μm³ by 5 eV. The sphere's plasmon needs ε₁ near −3.5 and a small ε₂.", "From 1.20 eV to 2.17 eV, ε₁ is negative for one polarisation and positive for another, and that is the widest of several such stretches. But to count as hyperbolic it has to be larger in size than ε₂ in both, and no such range is 0.05 eV wide. Within that stretch it comes nearest at 1.72 eV, where ε is 4.3 + 28i along a, −5.2 + 34i along b and 1.4 + 31i along c."]}, "run_times": {"this_property": ["r²SCAN single point with independent-particle optics (10 atoms, 432 k-points, 75 empty bands): 28 min on 4 vCPUs (AMD EPYC)."]}}